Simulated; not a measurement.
{"formula": "Li2Au2GaGe", "space_group": "P-6m2", "property": "Bader charges", "method": {"name": "r²SCAN, with Bader's analysis of the density", "program": "our DFT code", "known_error": "In our tests on over 100 crystals, our DFT code's and VASP's mean charges of an element differed by 0.01 e in the median, and by about 0.3 e at most, in perchlorates, where our DFT code's match a calculation with all the electrons."}, "notes": ["Sites are numbered by element in the order of the structure's list, and are given only where an element's atoms differ by 0.05 e or more.", "A Bader charge is not an oxidation state: in a salt it's usually smaller, and in an alloy it also counts how the atoms share the space.", "Our own script averages the atoms' charges, and gives any maximum of the density on a bond between two like atoms of a non-metal or metalloid to those atoms.", "Electrons between the atoms, as in an electride, count as an atom's unless the density has a maximum there.", "The values leave out spin–orbit coupling."], "values": {"mean_charges_e": {"Li": 0.88, "Au": -1.09, "Ga": 0.34, "Ge": 0.09}, "charges_of_unlike_sites_e": {"Au1": -1.02, "Au2": -1.16}, "mean_basin_volumes_Å3": {"Li": 3.6, "Au": 27.3, "Ga": 17.0, "Ge": 19.1}}, "structure": {"cell": {"a": 4.446, "c": 5.72}, "sites": [["Li", "2g", 0, 0, 0.246], ["Au", "1c", "1/3", "2/3", 0], ["Au", "1f", "2/3", "1/3", 0.5], ["Ga", "1d", "1/3", "2/3", 0.5], ["Ge", "1e", "2/3", "1/3", 0]], "relaxed_in": "r²SCAN", "starting_structure": "a calculated one from the Open Quantum Materials Database"}, "ground_state": {"method": "r²SCAN", "program": "our DFT code", "energy_above_hull_meV_per_atom": 6, "magnetic_order": "none"}, "run_times": {"this_property": ["Our DFT code, r²SCAN single point with Bader charges (6 atoms, 1,089 k-points): 20 s on 4 vCPUs (Intel Xeon)."]}}